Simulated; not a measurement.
{"film": "amorphous Ga–Zn oxide (Ga:Zn = 1:5)", "defect": "one H in an oxygen vacancy", "method": "Plane-wave PAW DFT in VASP 6.6.1, with the potentials In_d, Ga_d_GW, Zn, O and H, at 450 eV, in a periodic amorphous cell of about 72 metal atoms, made self-consistent at the one k-point (¼, ¼, ¼). Each run begins with a rough one in PBEsol, which in a charged cell gives a BRMIX warning, as it starts from neutral atoms. Every run is a single point at a structure that r²SCAN relaxed in our DFT code, in a cell that a learned potential had quenched. A defect's structure is a minimum from a search about one site. It needn't be the lowest there, nor its charge the stable one. The cell has one defect for about 100 O, and a uniform background cancels any charge. Its O are matched to the perfect film's by the least movement, which also names any vacant site, and a distance from the defect is from the nearest of that site and its H. r²SCAN and LAK are meta-GGAs, and HSE06 is a screened hybrid. A quadrupole coupling, as NMR sees it, is C_Q = eQV_zz/h, where V_zz is the largest principal value in size of the electric field gradient at the nucleus, with the atoms at rest and no spin. η is that tensor's asymmetry, from 0 to 1, and near 1 the sign of C_Q means little. Q is 2.85783 for ²H, −25.58 for ¹⁷O, 772 for ¹¹⁵In, 107 for ⁷¹Ga and 122 for ⁶⁷Zn, in mb (Pyykkö, Mol. Phys. 116, 1328, 2018), the last good to 8%. The cores are frozen, so their polarisation is left out. The atoms described are any H, any hydroxyl's O, the nearest metal to any H on metal and, where electrons are trapped, the nearby metal or pair of metals whose spheres gain most s electrons in r²SCAN. Beside an H, those must also match the metals that hold the electrons in our DFT code. If that leaves no O or no metal, the most changed one is added, which is that within 4 Å whose 1s level the defect moves most, up or down. In, Ga and Zn count as bonded to O within 2.65, 2.35 and 2.5 Å, and to H within 2.45, 2.2 and 2.25, and H to O within 1.3.", "film's_making": "The film is modelled by 7 cubic, periodic and stoichiometric cells of 150 atoms, with no surface and no hydrogen of their own. A learned potential cooled each from a melt, at 30 K/ps from 1,900 to 700 K, at no pressure. Most compositions were cooled more slowly, but those like this one then tend to crystallise. 1 more of this film's cells was dropped for beginning to crystallise. r²SCAN relaxed the cells to zero pressure, though a cube keeps a shear stress of about 1 GPa, and aged them: it put a vacancy (neutral, and +2) or a proton at each O, or a hydride beside each metal atom, relaxed, undid that and relaxed again, and kept any form that was over 0.04 eV lower with no O–O or metal–metal bond. A wider search can still find lower ones. A sputtered or ALD film isn't made so, and its structure may differ.", "known_errors": "Against PySCF's r²SCAN with all electrons in 11 small molecules, the gradients at In, Ga and Zn were on average 10 to 12% too small with the usual potentials, and 2 to 4% with semicore ones, which free the next s and p shells. With either they were about 4% too small at O, and 3% too large at H. In four cells of amorphous InGaZnO₄, semicore potentials raised In's by 10%, Ga's by 9% and Zn's by 4%. No value here is corrected for that. In five defects' cells with the usual potentials, a cutoff of 600 eV or four k-points moved an element's in r²SCAN by under 1% on average. No larger cell was tried, and no second code has repeated a film.", "lab_check": "Against seven measured couplings of Zn, Ga and O in crystalline oxides and hydroxides, r²SCAN's median miss was 20%, which misses our bar of 15%, LAK's 20% and HSE06's 18%. r²SCAN's were 20 to 26% too small at three Ga, 43% at the one Zn, and up to 17% too large at three O. With semicore potentials, which we tried afterwards, its median miss was 18%. We found none at In or H, or in a film.", "series": "Quadrupole couplings: single H atoms in oxygen vacancies in amorphous Ga–Zn oxide (Ga:Zn = 1:5)", "cell": {"name": "cell 1, site 86, from a later search", "atoms_with_no_defect": "Ga12 Zn60 O78", "side_Å": 12.43, "film's_density_g/cm³": 5.27}, "charge": "−1", "hydrogen_is": "H on metal", "metals_about_the_vacant_site_in_the_perfect_film": "Ga2Zn", "atoms_within_4_Å_of_the_defect_or_described_below,_by_their_numbers_in_this_cell,_xyz_in_Å": "the vacant site: -0.05 -0.12 1.87; H 149: 0.00 0.00 0.00; Ga 8: -1.28 -0.07 1.14; Ga 0: 0.03 0.62 3.26; Zn 54: 1.47 -0.26 1.06; Zn 70: -0.15 -2.13 -0.65; O 97: -1.97 -1.33 -0.32; O 127: 2.14 1.43 0.33; O 143: 1.64 -2.05 0.20; O 75: -2.59 -1.06 2.15; O 136: 0.38 -1.39 -2.31; O 82: 2.52 -0.68 2.76; O 118: -2.18 1.52 0.83; O 119: 1.53 1.87 3.46; O 88: 0.35 -0.28 4.85; O 95: -1.25 1.92 3.90; Zn 35: 1.56 2.45 -1.27; Zn 55: -1.83 2.45 -0.88; Zn 43: 1.56 -1.70 4.32; O 79: 0.80 -3.11 3.23; Zn 47: -3.09 -0.29 -1.53; O 139: -0.15 3.37 -1.03; O 121: 0.92 1.60 -3.04; Ga 4: 1.10 -0.16 -3.39; O 144: -2.31 1.32 -2.43; Zn 22: -2.59 2.36 2.58; Zn 62: 2.12 2.79 1.79; Zn 58: 1.79 -3.34 1.68; Ga 2: -3.19 -1.16 3.82; Zn 41: -1.13 -1.64 -3.43; Zn 28: 3.20 0.85 3.94", "about_this_form": ["In r²SCAN this form's highest filled level lies over the conduction edge or within 0.3 eV of it, so in a larger cell the band may take its electrons.", "Its H is bonded as at charge +1, and metals nearby trap the two further electrons. Except in Ga-rich films with no In, such forms nearly always lie over their site's form at +1 in HSE06, even with the Fermi level at the conduction edge."], "nuclei": [{"nucleus": "²H of atom 149", "is": "an H on metal", "neighbours_(and_how_many_O_each_metal_has)": "Ga at 1.71 Å (3 O), Zn at 1.83 Å (3 O), Zn at 2.23 Å (4 O); nearest O at 2.40 and 2.59 Å", "C_Q_MHz": {"r²SCAN": 0.033, "LAK": 0.035, "HSE06": 0.034}, "η": {"r²SCAN": 0.57, "LAK": 0.58, "HSE06": 0.61}}, {"nucleus": "¹⁷O of atom 97", "is": "the most changed O within 4 Å", "neighbours_(and_how_many_O_each_metal_has)": "Zn at 1.95 Å (4 O), Zn at 1.97 Å (4 O), Zn at 2.01 Å (4 O), Ga at 2.05 Å (3 O)", "from_the_defect_Å": 2.4, "in_the_perfect_film": "Ga at 1.87 Å (4 O), Zn at 2.01 Å (4 O), Zn at 2.05 Å (4 O), Zn at 2.06 Å (4 O)", "moved_from_there_Å": 0.04, "in_the_perfect_film_in_r²SCAN": {"C_Q_MHz": 2.19, "η": 0.63}, "C_Q_MHz": {"r²SCAN": -2.53, "LAK": -2.44, "HSE06": -2.57}, "η": {"r²SCAN": 0.37, "LAK": 0.41, "HSE06": 0.33}}, {"nucleus": "⁷¹Ga of atom 8", "is": "the nearest metal to an H on metal", "neighbours": "O at 1.86, 1.92 and 2.05 Å; H at 1.71 Å; nearest metal Ga at 2.58 Å", "from_the_defect_Å": 1.43, "in_the_perfect_film": "O at 1.80, 1.81, 1.83 and 1.87 Å; nearest metal Zn at 2.82 Å", "moved_from_there_Å": 0.41, "in_the_perfect_film_in_r²SCAN": {"C_Q_MHz": 15.9, "η": 0.22}, "C_Q_MHz": {"r²SCAN": 9.1, "LAK": 9.9, "HSE06": 9.4}, "η": {"r²SCAN": 0.86, "LAK": 0.65, "HSE06": 0.8}}, {"nucleus": "⁷¹Ga of atom 0", "is": "a metal with a share of the trapped electrons", "neighbours": "O at 1.85, 1.93 and 1.96 Å; nearest metal Ga at 2.58 Å", "from_the_defect_Å": 1.58, "in_the_perfect_film": "O at 1.80, 1.82, 1.86 and 1.87 Å; nearest metal Zn at 2.72 Å", "moved_from_there_Å": 0.29, "s_electrons_gained_in_r²SCAN": 0.13, "in_the_perfect_film_in_r²SCAN": {"C_Q_MHz": 11.6, "η": 0.71}, "C_Q_MHz": {"r²SCAN": -28.2, "LAK": -29.6, "HSE06": -29.7}, "η": {"r²SCAN": 0.34, "LAK": 0.33, "HSE06": 0.34}}], "other_atoms_within_4_Å": {"columns": "the atom (and its neighbours), its distance from the defect in Å, C_Q in MHz in the perfect film in r²SCAN, the same here in r²SCAN, LAK and HSE06, and η here in r²SCAN", "rows": ["Zn 54 (3 O and 1 H, was 4 O) 1.72 -13.0 21.6 21.7 21.9 0.23", "Zn 70 (4 O and 1 H, was 4 O) 2.23 27.5 18.5 18.7 18.4 0.28", "O 127 (Zn4) 2.59 -2.76 -2.18 -2.10 -2.23 0.63", "O 143 (Zn4) 2.64 1.90 2.04 1.98 2.02 0.70", "O 75 (Ga2Zn) 2.72 5.12 4.99 4.57 5.20 0.76", "O 136 (GaZn2) 2.72 4.41 4.38 4.11 4.55 0.92", "O 82 (Zn4) 2.78 -1.66 1.66 1.57 1.69 0.51", "O 118 (GaZn3) 2.79 3.45 3.06 2.77 3.26 0.39", "O 119 (GaZn3) 3.00 -2.02 -1.94 -1.84 -2.01 0.50", "O 88 (Ga2Zn) 3.01 5.49 5.01 4.65 5.26 0.68", "O 95 (GaZn3) 3.12 -2.20 1.51 1.39 1.55 0.35", "Zn 35 (4 O) 3.17 15.6 15.9 16.2 16.3 0.61", "Zn 55 (4 O) 3.18 15.3 15.2 15.5 15.6 0.72", "Zn 43 (4 O) 3.33 13.4 14.6 14.8 14.8 0.96", "O 79 (GaZn2) 3.39 3.86 3.70 3.31 3.92 0.67", "Zn 47 (4 O) 3.46 16.6 19.1 19.6 19.4 0.31", "O 139 (GaZn2) 3.53 5.29 5.26 4.91 5.44 0.28", "O 121 (GaZn3) 3.56 3.88 3.93 3.77 4.05 0.82", "Ga 4 (4 O) 3.57 28.4 26.9 27.0 28.0 0.54", "O 144 (Zn4) 3.61 4.72 4.54 4.24 4.69 0.21", "Zn 22 (4 O) 3.62 20.6 21.9 22.4 22.3 0.51", "Zn 62 (4 O) 3.63 21.4 23.9 24.2 24.2 0.60", "Zn 58 (4 O) 3.71 -24.1 -24.2 -24.4 -25.1 0.73", "Ga 2 (4 O) 3.84 -20.4 -22.5 -22.6 -23.7 0.49", "Zn 41 (4 O) 3.96 22.9 -22.4 -22.6 -23.6 0.95", "Zn 28 (4 O) 3.97 20.8 20.1 20.4 20.6 0.59"]}, "run_times": ["r²SCAN ground state, with core levels and field gradients, in VASP, 2 runs (150 atoms): 291 to 400 s each on 16 vCPUs (AMD EPYC, Intel Xeon).", "LAK ground state, with core levels and field gradients, in VASP (150 atoms): 549 s on 16 vCPUs (AMD EPYC).", "HSE06 ground state, with core levels and field gradients, in VASP (150 atoms): 3,537 s on 16 vCPUs (AMD EPYC)."]}